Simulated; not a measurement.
{"film": "hydrogenated amorphous silicon, with 10% H", "guest": "Ti", "method": "Plane-wave PAW DFT in our DFT code, at Γ, in fixed periodic cells with one added atom of the guest. Many starts were proposed by a learned potential, and r²SCAN found every structure here, with a cutoff of 330 eV, coarse grids and a held total spin. Energies are single points at those structures, with a free spin and the program's search for lower electronic states, in r²SCAN, r²SCAN+rVV10 and PBEsol at 570 eV, and in HSE06 and DD-PBE0 at 510 eV. (The cutoffs are smooth, and the program's warnings quote their upper ends, 10% higher.) Another method may prefer another site, spin or path than r²SCAN's. DD-PBE0 is PBE0 with 1/ε∞ of exact exchange, here 0.09. A full shell with a wide gap was tested for a magnetic state only in r²SCAN. There is no spin–orbit coupling, and no thermal or zero-point term. A cell's highest filled and lowest empty Kohn–Sham levels are given where they lie at the guest, shifted for its images, which can put them outside the gap.", "cells": "The film is modelled by 6 periodic cells, with no surface, which were chosen from 20 for a low energy, a wide gap and few dangling bonds. First learned NEP potentials quenched them from the melt at a median rate of about 20 K/ps and a chosen density, with springs against gas molecules, and the learned PET-MAD-S 1.6 annealed those. r²SCAN, in an earlier build of our DFT code, then aged each by keeping whichever of over 100 local disturbances lowered it, and r²SCAN+rVV10 relaxed it to zero stress. This record uses 3 of them.", "check_against_measurements": "We found no measured energy of solution or charge level to check these against. Ten ions' bonds in silica, two silicate glasses and As₂Se₃ were a mean of 3.7% from those in X-ray absorption, and mostly too long, which missed our mark of 3%. The measured ions have compensating charges nearby, which these lack, and six are in a glass of another composition.", "known_errors": "Cells scatter by a median 0.14 eV, and in 10 trials another seed's first search moved the stablest energy by a mean of 0.15 eV (each about 6% of a typical one), and at worst by 0.65 eV. In cells four times as large, 9 energies at charge +1 moved by a mean of 0.02 eV (about 1%), 16 at +2 by 0.10 eV (2%), and 10 at higher charges by 0.25 eV (5%), and at worst by 0.53 eV. About a tenth of charged sites have a potential that is centred away from the guest, and can be further off. VASP's r²SCAN, at the same structures, differed from 21 energies of solution by a mean of 0.04 eV (1.5%). A search twice as hard found a site over 0.1 eV lower for 16 of 81 charges, and ended that much higher for 3. Real films have rarer and deeper sites, and other defects, than a few small cells do, and their density may differ.", "film_alone": {"atoms_in_a_cell": {"H": 12, "Si": 108}, "density_g_per_cm3": 2.16, "r²SCAN_permittivity_at_Γ_as_a_median_of_three_cells": {"static": 11.52, "optical": 11.04}, "gap_at_Γ_eV": {"r²SCAN": 1.27, "r²SCAN+rVV10": 1.26, "PBEsol": 1.04, "HSE06": 1.65, "DD-PBE0": 1.51}}, "definitions": "An energy of solution is that of moving one atom from its own crystal (hcp Ti, relaxed in each semilocal method on a dense mesh), or from the vacuum, to the lowest site found in a cell. Any electrons go to or from the middle of that method's gap. A real contact sets another Fermi level, and each eV higher adds the charge × 1 eV, so a negative energy needn't mean that the metal dissolves. A charge is the whole cell's, and needn't be the guest's oxidation state. Its images are corrected by Kumagai and Oba's scheme. Charges from 0 to +4 were tried. A learned potential relaxed over 100 starts in a cell, in its voids and its bonds, and at each charge r²SCAN relaxed the lowest few and some others. The guest replaces no atom, so a slow reaction with the film could end lower. A charge has values only if r²SCAN leaves no loose electron, hole or spin in the film in at least half of the cells, though the film's own bonds may take up or give a pair of electrons. A level under 0 or over the gap lies in a band. Two of the film's atoms count as bonded up to 0.33 Å over their covalent radii's sum, unless both are Si, Ge, B or P and they share two or more N, O or C neighbours. A bond is listed as broken or made only if their distance also changes by over 0.5 Å, and a metal's contacts with metals, Si or Ge aren't listed.", "stablest_charge_at_mid-gap": {"r²SCAN": "0", "r²SCAN+rVV10": "0", "PBEsol": "0", "HSE06": "0", "DD-PBE0": "0"}, "its_mean_energy_of_solution_eV": {"from_its_crystal": {"r²SCAN": -0.4, "r²SCAN+rVV10": -0.49, "PBEsol": -0.41}, "from_the_free_atom": {"r²SCAN": -5.04, "r²SCAN+rVV10": -5.36, "PBEsol": -6.23, "HSE06": -4.47, "DD-PBE0": -5.16}}, "references'_moments_μB": {"the_free_atom": {"r²SCAN": 4.0, "r²SCAN+rVV10": 4.0, "PBEsol": 4.0, "HSE06": 2.0, "DD-PBE0": 4.0}}, "mean_charge_levels_over_the_valence_edge_eV": {"r²SCAN": {"+3/+2": -0.37, "+2/+1": 0.09, "+1/0": 0.36}, "r²SCAN+rVV10": {"+3/+2": -0.36, "+2/+1": 0.09, "+1/0": 0.34}, "PBEsol": {"+3/+2": -0.3, "+2/+1": 0.01, "+1/0": 0.12}, "HSE06": {"+3/+2": -0.3, "+2/+1": 0.3, "+1/0": 0.62}, "DD-PBE0": {"+3/+2": -0.21, "+2/+1": 0.23, "+1/0": 0.42}}, "methods_agree_on": {"the_stablest_charge": true, "the_sign_from_its_crystal": true, "the_sign_from_the_free_atom": true}, "by_charge": {"0": {"mean_from_its_crystal_eV": {"r²SCAN": -0.4, "r²SCAN+rVV10": -0.49, "PBEsol": -0.41}, "mean_from_the_free_atom_eV": {"r²SCAN": -5.04, "r²SCAN+rVV10": -5.36, "PBEsol": -6.23, "HSE06": -4.47, "DD-PBE0": -5.16}, "r²SCAN_lowest_sites": {"cell 1": {"from_its_crystal_eV": -0.75, "film's_bonds_changed": {"broken": {"Si–Si": 1}}, "neighbours_Å": "Si 2.46, Si 2.58, Si 2.59, Si 2.69, Si 2.69, Si 2.83, Si 2.85, Si 2.93, Si 3.10", "cell's_moment_μB": 2.0, "guest's_Hirshfeld_moment_μB": 0.81, "highest_filled_level": {"over_the_film's_valence_edge_eV": 0.36, "share_on_the_guest": 0.22}, "atoms_within_3.6_Å_of_the_guest_xyz": "Si 1.99 -1.25 -0.72; Si -2.32 -1.04 0.44; Si 0.81 2.19 -1.12; Si -0.28 -1.34 2.31; Si 0.09 1.14 2.44; Si -0.73 0.34 -2.72; Si -1.61 -1.61 -1.72; Si -0.34 2.79 0.82; Si 0.27 -2.89 -1.08"}, "cell 2": {"from_its_crystal_eV": 0.13, "film's_bonds_changed": {"broken": {"Si–Si": 3}, "made": {"Si–Si": 1}}, "neighbours_Å": "Si 2.30, Si 2.47, Si 2.53, Si 2.63, Si 2.76, Si 2.77, Si 2.82, Si 2.86, Si 3.23", "cell's_moment_μB": 0, "atoms_within_3.6_Å_of_the_guest_xyz": "Si -0.55 1.91 1.16; Si 0.15 -1.92 1.53; Si 2.06 0.27 1.45; Si 2.20 1.21 -0.78; Si -2.08 -0.50 1.73; Si -0.66 0.63 -2.61; Si 1.49 -0.43 -2.35; Si -1.21 2.36 -1.09; Si -3.15 -0.53 -0.49; Si -2.21 -1.06 -2.63"}, "cell 3": {"from_its_crystal_eV": -0.57, "film's_bonds_changed": {"broken": {"Si–Si": 2}, "made": {"Si–Si": 1}}, "neighbours_Å": "H 1.93, Si 2.47, Si 2.61, Si 2.81, Si 2.98, Si 2.99", "cell's_moment_μB": 2.0, "guest's_Hirshfeld_moment_μB": 1.37, "highest_filled_level": {"over_the_film's_valence_edge_eV": 0.31, "share_on_the_guest": 0.47}, "atoms_within_3.6_Å_of_the_guest_xyz": "H -1.03 0.57 -1.54; Si 1.20 -1.98 -0.85; Si -2.41 0.06 -0.96; Si 0.13 1.84 1.85; Si 0.69 2.68 -0.48; Si -0.37 -0.38 2.94; Si 1.19 -0.35 -2.72; Si 3.05 -1.11 0.43; Si 0.65 2.01 -2.81"}}}, "+1": {"mean_from_its_crystal_eV": {"r²SCAN": -0.12, "r²SCAN+rVV10": -0.19, "PBEsol": -0.01}, "mean_from_the_free_atom_eV": {"r²SCAN": -4.77, "r²SCAN+rVV10": -5.07, "PBEsol": -5.83, "HSE06": -4.26, "DD-PBE0": -4.83}, "r²SCAN_lowest_sites": {"cell 1": {"from_its_crystal_eV": -0.55, "charge_correction_in_that_eV": 0.14, "film's_bonds_changed": {"broken": {"Si–Si": 1}}, "neighbours_Å": "Si 2.47, Si 2.59, Si 2.61, Si 2.62, Si 2.66, Si 2.80, Si 2.90, Si 2.97, Si 3.10", "cell's_moment_μB": 1.0, "guest's_Hirshfeld_moment_μB": 0.46, "highest_filled_level": {"over_the_film's_valence_edge_eV": -0.03, "share_on_the_guest": 0.25}, "atoms_within_3.6_Å_of_the_guest_xyz": "Si 1.96 -1.23 -0.84; Si -2.38 -0.95 0.33; Si -0.31 -1.34 2.21; Si 0.00 1.17 2.34; Si 0.67 2.21 -1.32; Si -1.57 -1.46 -1.79; Si -0.44 2.78 0.67; Si -0.70 0.48 -2.84; Si 0.23 -2.85 -1.19"}, "cell 2": {"from_its_crystal_eV": 0.14, "charge_correction_in_that_eV": 0.16, "film's_bonds_changed": "none", "neighbours_Å": "H 1.89, H 1.97, H 2.02, Si 2.58, Si 2.67, Si 2.77, Si 2.77, Si 2.77", "cell's_moment_μB": 3.0, "guest's_Hirshfeld_moment_μB": 1.66, "highest_filled_level": {"over_the_film's_valence_edge_eV": 0.25, "share_on_the_guest": 0.4}, "atoms_within_3.6_Å_of_the_guest_xyz": "H 0.88 0.38 1.63; H -0.90 -1.38 1.09; H 1.31 -1.52 0.20; Si 1.10 0.13 -2.33; Si -1.14 2.39 0.33; Si 0.42 1.85 1.93; Si -1.30 -0.45 -2.40; Si -2.57 0.71 -0.75; Si 2.18 1.58 -0.66; H -1.02 -2.71 -0.18; Si -1.57 -1.27 2.45; Si 2.13 -2.34 1.20"}, "cell 3": {"from_its_crystal_eV": 0.04, "charge_correction_in_that_eV": 0.14, "film's_bonds_changed": {"broken": {"Si–H": 1, "Si–Si": 6}, "made": {"Si–H": 1, "Si–Si": 5}}, "neighbours_Å": "H 1.93, Si 2.41, Si 2.50, Si 2.68, Si 2.70, Si 2.73, Si 3.12", "cell's_moment_μB": 1.0, "guest's_Hirshfeld_moment_μB": 0.95, "highest_filled_level": {"over_the_film's_valence_edge_eV": -0.01, "share_on_the_guest": 0.35}, "lowest_empty_level": {"over_the_film's_valence_edge_eV": 0.7, "share_on_the_guest": 0.24}, "atoms_within_3.6_Å_of_the_guest_xyz": "H -1.89 -0.29 0.22; Si 0.95 -2.10 -0.70; Si 2.12 -0.81 1.05; Si 0.44 2.64 -0.14; Si -0.09 1.67 2.12; Si 0.99 -0.43 -2.51; Si -2.94 -0.02 -0.89; Si 0.28 1.89 -2.47; Si -0.65 -0.44 3.29"}}}, "+2": {"mean_from_its_crystal_eV": {"r²SCAN": 0.42, "r²SCAN+rVV10": 0.35, "PBEsol": 0.5}, "mean_from_the_free_atom_eV": {"r²SCAN": -4.22, "r²SCAN+rVV10": -4.53, "PBEsol": -5.32, "HSE06": -3.74, "DD-PBE0": -4.3}, "r²SCAN_lowest_sites": {"cell 1": {"from_its_crystal_eV": 0.04, "charge_correction_in_that_eV": 0.48, "film's_bonds_changed": {"broken": {"Si–Si": 1}}, "neighbours_Å": "Si 2.46, Si 2.62, Si 2.62, Si 2.66, Si 2.67, Si 2.76, Si 2.88, Si 2.97, Si 3.11", "cell's_moment_μB": 0, "lowest_empty_level": {"over_the_film's_valence_edge_eV": -0.01, "share_on_the_guest": 0.24}, "atoms_within_3.6_Å_of_the_guest_xyz": "Si 1.93 -1.26 -0.85; Si 0.64 2.20 -1.27; Si -2.42 -0.93 0.38; Si -0.48 -1.30 2.27; Si 0.00 1.14 2.41; Si -1.59 -1.44 -1.74; Si -0.49 2.74 0.72; Si -0.75 0.48 -2.83; Si 0.17 -2.88 -1.16"}, "cell 2": {"from_its_crystal_eV": 0.57, "charge_correction_in_that_eV": 0.55, "film's_bonds_changed": "none", "neighbours_Å": "H 1.92, H 1.95, H 1.98, Si 2.60, Si 2.65, Si 2.75, Si 2.81, Si 2.86", "cell's_moment_μB": 2.0, "guest's_Hirshfeld_moment_μB": 1.34, "lowest_empty_level": {"over_the_film's_valence_edge_eV": 0.26, "share_on_the_guest": 0.39}}, "cell 3": {"charge_correction_in_that_eV": 0.51, "film's_bonds_changed": {"broken": {"Si–H": 1, "Si–Si": 5}, "made": {"Si–H": 1, "Si–Si": 5}}, "neighbours_Å": "H 1.93, Si 2.43, Si 2.69, Si 2.71, Si 2.71, Si 2.74, Si 3.13", "cell's_moment_μB": 2.0, "guest's_Hirshfeld_moment_μB": 1.33, "highest_filled_level": {"over_the_film's_valence_edge_eV": -0.39, "share_on_the_guest": 0.38}, "atoms_within_3.6_Å_of_the_guest_xyz": "H -1.90 -0.29 0.18; Si 0.89 -2.14 -0.72; Si 0.45 2.65 -0.14; Si 2.35 -1.03 0.87; Si -0.07 1.70 2.12; Si 0.98 -0.44 -2.52; Si -2.98 -0.03 -0.90; Si 0.28 1.88 -2.48; Si -0.61 -0.45 3.25"}}}, "+3": {"mean_from_its_crystal_eV": {"r²SCAN+rVV10": 1.34, "PBEsol": 1.32}, "mean_from_the_free_atom_eV": {"r²SCAN": -3.22, "r²SCAN+rVV10": -3.54, "PBEsol": -4.5, "HSE06": -2.61, "DD-PBE0": -3.33}, "r²SCAN_lowest_sites": {"cell 1": {"from_its_crystal_eV": 0.96, "charge_correction_in_that_eV": 0.92, "film's_bonds_changed": {"broken": {"Si–Si": 1}}, "neighbours_Å": "Si 2.46, Si 2.62, Si 2.62, Si 2.66, Si 2.67, Si 2.76, Si 2.88, Si 2.97, Si 3.08", "cell's_moment_μB": 1.0, "guest's_Hirshfeld_moment_μB": 0.02, "atoms_within_3.6_Å_of_the_guest_xyz": "Si 1.94 -1.24 -0.86; Si 0.65 2.19 -1.27; Si -2.42 -0.93 0.38; Si -0.49 -1.28 2.28; Si 0.02 1.15 2.41; Si -1.59 -1.42 -1.74; Si -0.48 2.75 0.72; Si -0.74 0.50 -2.84; Si 0.17 -2.85 -1.17"}, "cell 2": {"from_its_crystal_eV": 1.67, "charge_correction_in_that_eV": 1.15, "film's_bonds_changed": "none", "neighbours_Å": "H 1.91, H 1.92, H 1.98, Si 2.66, Si 2.67, Si 2.67, Si 2.80, Si 2.95", "cell's_moment_μB": 1.0, "guest's_Hirshfeld_moment_μB": 0.95, "lowest_empty_level": {"over_the_film's_valence_edge_eV": -0.44, "share_on_the_guest": 0.37}, "atoms_within_3.6_Å_of_the_guest_xyz": "H -0.74 -1.26 1.23; H 1.02 0.50 1.55; H 1.50 -1.25 0.31; H -0.88 -2.44 -0.17; Si 1.30 0.33 -2.30; Si -1.09 2.42 0.26; Si -1.17 -0.29 -2.38; Si 0.40 1.86 1.97; Si -2.57 0.84 -0.74; Si 2.32 1.72 -0.61; Si -1.49 -1.16 2.56; Si 2.24 -2.22 1.26"}, "cell 3": {"charge_correction_in_that_eV": 1.08, "film's_bonds_changed": {"broken": {"Si–H": 1, "Si–Si": 5}, "made": {"Si–H": 1, "Si–Si": 5}}, "neighbours_Å": "H 1.94, Si 2.46, Si 2.66, Si 2.69, Si 2.74, Si 2.75, Si 3.10", "cell's_moment_μB": 1.0, "guest's_Hirshfeld_moment_μB": 0.94, "lowest_empty_level": {"over_the_film's_valence_edge_eV": -0.41, "share_on_the_guest": 0.42}}}}}, "charges_with_no_value": {"+4": "In r²SCAN a hole lies in the film, or in a new bond between its anions, in most or all of the cells."}, "doubts": ["Some of these results are doubtful; see the notes after them."], "notes_on_the_results": {"doubts": ["No lower charge than the stablest was tried.", "At charge 0 in cell 3, a site that was lower only by the film's own settling was passed over.", "At charge 0, the cells' sites rank quite differently in PBEsol than in r²SCAN, so the mean there is probably too high, and its levels unsure.", "At charge +1 in cell 2, in PBEsol, much of the spin lies in the film, away from the guest.", "At charge +1 in cell 3, the film ends 1.74 eV lower in r²SCAN once the guest is taken out again, and that gain isn't counted.", "At charge +2 in cell 3, the film ends 1.74 eV lower in r²SCAN once the guest is taken out again, and that gain isn't counted.", "At charge +3 in cell 1, in r²SCAN, r²SCAN+rVV10, PBEsol, HSE06 and DD-PBE0, a hole lies in the film, or in a new bond between its anions.", "At charge +3 in cell 1, the program questions the state or energy in HSE06 and DD-PBE0 (gap_may_close).", "At charge +3 in cell 3, the film ends 1.74 eV lower in r²SCAN once the guest is taken out again, and that gain isn't counted."]}, "run_times": ["the guest's starting places, by geometry alone, 3 runs: 9 to 11 s each on 4 vCPUs (AMD EPYC 9755).", "relaxations with a learned potential, and not DFT, 30 runs (121 atoms): 2 to 17 s each on one shared H100.", "relaxations at each charge, in r²SCAN at the searches' cutoff, in our DFT code, 3 runs (121 atoms): 214 to 365 s each on one H100.", "single points in r²SCAN, then r²SCAN+rVV10, then PBEsol, with the search for lower states, in our DFT code, 15 runs (120 to 121 atoms): 88 to 861 s each on 8 vCPUs (AMD EPYC, AMD EPYC 9755).", "single points in HSE06, then DD-PBE0, with the search for lower states, in our DFT code, 3 runs (120 atoms): 24 to 35 s each on one H200.", "relaxations of the film with the guest taken out, in r²SCAN at the searches' cutoff, in our DFT code, 8 runs (120 atoms): 261 to 2,349 s each on 4 vCPUs (AMD EPYC, AMD EPYC 9755).", "single points in HSE06, then DD-PBE0, with the search for lower states, in our DFT code, 12 runs (121 atoms): 27 to 47 s each on one H100.", "relaxations at each charge, in r²SCAN at the searches' cutoff, in our DFT code (121 atoms): 3,083 s on 4 vCPUs (AMD EPYC 9755).", "single points in r²SCAN, with the search for lower states, in our DFT code, 6 runs (120 atoms): 78 to 322 s each on 8 vCPUs (AMD EPYC 9755).", "the free atom in r²SCAN, in our DFT code (1 atoms): 245 s on 8 vCPUs (AMD EPYC).", "the free atom in r²SCAN+rVV10, in our DFT code (1 atoms): 95 s on 8 vCPUs (AMD EPYC).", "the free atom in PBEsol, in our DFT code (1 atoms): 60 s on 8 vCPUs (AMD EPYC).", "the free atom in HSE06, in our DFT code (1 atoms): 80 s on 8 vCPUs (AMD EPYC).", "the free atom in DD-PBE0, in our DFT code (1 atoms): 92 s on 8 vCPUs (AMD EPYC 9755).", "the guest's own crystal, relaxed in r²SCAN, in our DFT code (2 atoms): 14 s on 8 vCPUs (AMD EPYC).", "the guest's own crystal, relaxed in r²SCAN+rVV10, in our DFT code (2 atoms): 18 s on 8 vCPUs (AMD EPYC).", "the guest's own crystal, relaxed in PBEsol, in our DFT code (2 atoms): 10 s on 8 vCPUs (AMD EPYC)."]}